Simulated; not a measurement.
{"formula": "La2AuTe4", "space_group": "P2_1/m", "property": "electric field gradients and quadrupole couplings", "method": {"name": "r²SCAN+rVV10", "program": "dft", "known_error": "These runs use's own PAW data, which differ from the ground state's."}, "notes": ["The gradients are for atoms at rest. Vzz is the tensor's principal value of largest size. A coupling is the size of eQVzz/h, for the isotope's tabulated quadrupole moment Q (Stone, IAEA, INDC(NDS)-0833, 2021). A site's number counts its element's sites in the structure's order.", "Spin–orbit coupling is left out, which can move the gradients at and beside Au and Te. In our tests it moved some heavy elements' by next to nothing, and Bi's in Bi₂Se₃ by over half."], "caution": "Some of these results are doubtful; see the notes after them.", "structure": {"cell": {"a": 7.798, "b": 6.462, "c": 8.999, "beta": 106.67}, "sites": [["La", "2e", 0.2244, 0.25, 0.4322], ["La", "2e", 0.2543, 0.25, 0.9364], ["Au", "2e", 0.7804, 0.25, 0.3223], ["Te", "2e", 0.9238, 0.25, 0.0877], ["Te", "2e", 0.9276, 0.25, 0.6275], ["Te", "4f", 0.4806, 0.509, 0.2495]], "relaxed_in": "r²SCAN+rVV10", "starting_structure": "a calculated one from the Alexandria database"}, "values": {"sites": {"La1": {"Vzz_1e21_V_per_m2": 3.37, "asymmetry": 0.81, "isotope": "139La", "quadrupole_coupling_size_MHz": 16.8, "highest_NQR_line_MHz": 3.35}, "La2": {"Vzz_1e21_V_per_m2": -2.83, "asymmetry": 0.24, "isotope": "139La", "quadrupole_coupling_size_MHz": 14.1, "highest_NQR_line_MHz": 3.0}, "Au": {"Vzz_1e21_V_per_m2": 16.1, "asymmetry": 0.41, "Vzz_axis": "along b", "isotope": "197Au", "quadrupole_coupling_size_MHz": 213, "highest_NQR_line_MHz": 109}, "Te1": {"Vzz_1e21_V_per_m2": 23.6, "asymmetry": 0.14}, "Te2": {"Vzz_1e21_V_per_m2": 23.0, "asymmetry": 0.12}, "Te3": {"Vzz_1e21_V_per_m2": 33.4, "asymmetry": 0.45}}}, "ground_state": {"method": "r²SCAN+rVV10", "program": "dft", "energy_above_hull_meV_per_atom": 95, "magnetic_order": "none"}, "notes_on_the_results": {"notes": ["By Löwdin's projections in the DFT code, Au's d orbitals hold 9.72 electrons, and dxy + dx²−y² − (dxz + dyz)/2 − dz² is −0.04, with z along the axis of Vzz. These counts move charge from anions to cations, so they compare only between sites with like neighbours, and to about 0.03 electron. A positive imbalance makes Vzz more positive, but uneven p orbitals, which aren't counted, often outweigh it.", "The gradient at Au is less sure than the known error says. Those of linear gold(I) were 11 to 38% too small, and those of square-planar gold(III) up to 1.9 mm/s off, most of all where the measured one is near zero.", "At La1, La2, Te1, Te2 and Te3, a coarser mesh of k-points may change the gradient by up to a quarter, or by 0.04 × 10²¹ V/m² where it is small.", "Where the asymmetry is near 1, Vzz's sign and axis say little."]}, "run_times": {"this_property": ["r²SCAN+rVV10 single point with electric field gradients (14 atoms, 420 k-points): 46 s on 16 vCPUs (Intel Xeon).", "r²SCAN+rVV10 single point with electric field gradients on a coarser k-mesh as a check (14 atoms, 200 k-points): 86 s on 4 vCPUs (Intel Xeon).", "r²SCAN+rVV10 single point (14 atoms, 200 k-points): 53 s on 16 vCPUs (Intel Xeon).", "Together these used 32 vCPU-minutes."]}}